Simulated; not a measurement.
{"formula": "ScAl3", "space_group": "Pm-3m", "property": "orbital make-up of the electronic states", "method": {"name": "r²SCAN, with Löwdin's projections of the states", "program": "our DFT code", "known_error": "In our tests on 61 crystals, our DFT code and VASP agreed within 0.05 eV on a centre and 1 point on a share nine times in ten, but another choice of orbitals often changes a share by 10 to 60% of itself, and typically moves a centre by 0.1 eV, or by 0.3 for an early metal's d and 0.7 for a metal's p."}, "notes": ["Our DFT code projects the states on free atoms' orbitals, made orthogonal by Löwdin's method, and our own script averages over energy, so counts and shares are approximate.", "A shell's centre is the mean energy of the middle 80% of its filled states, over all its element's atoms, and its marks are the means around their 10% and 90% points. Its count includes its share of the bonds, so a formally empty shell has one too.", "Energies are from the Fermi level, and states are counted down to −17 eV. A shell may have gaps between its marks, so its centre is a mean and needn't be a level. Weight in a distant band can pull a mark far out, and the centre too.", "Densities of states are of both spins, and are converged to about 5%, except beside narrow peaks and in dips. Those at the Fermi level are averaged over about 0.1 eV, so beside a steep edge they take in its tail.", "The rest of the states lies in shells that aren't named, such as most elements' outer s, or in no orbital, as between the atoms. Most metals' empty p shells aren't projected on, so their neighbours' counts and shares take in part of that weight.", "The d shell of Sc is wide enough to take in part of the neighbours' states, so its weight in the filled states and at the Fermi level can be too high."], "caution": "The crystal's structure or ground state is in some doubt; see the notes after the results.", "structure": {"cell": {"a": 4.086}, "sites": [["Sc", "1a", 0, 0, 0], ["Al", "3c", 0, 0.5, 0.5]], "relaxed_in": "r²SCAN", "starting_structure": "a calculated one from the Materials Project"}, "values": {"filled_shells": {"Sc 3d": {"electrons_per_atom": 2.2, "centre_eV": -2.13, "lower_mark_eV": -5.2, "upper_mark_eV": -0.4}, "Al 3p": {"electrons_per_atom": 2.2, "centre_eV": -3.65, "lower_mark_eV": -7.7, "upper_mark_eV": -1.1}}, "states_at_the_fermi_level_per_eV_per_atom": 0.3, "mean_states_per_eV_per_atom_in_ranges_from_the_fermi_level": {"−1.5 to 0 eV": 0.33, "−0.3 to 0 eV": 0.32, "0 to 0.3 eV": 0.3, "0 to 1.5 eV": 0.44}, "shares_at_the_fermi_level_percent": {"Al 3p": 44, "Sc 3d": 43, "the rest": 13}, "states_at_the_fermi_level_per_eV_per_atom_of_its_element": {"Sc 3d": 0.51, "Al 3p": 0.17}}, "ground_state": {"method": "r²SCAN", "program": "our DFT code", "energy_above_hull_meV_per_atom": 0, "magnetic_order": "none"}, "notes_on_the_results": {"notes": ["Within 1.5 eV of the Fermi level the density of states, per eV and atom and averaged over about 0.1 eV, is highest (0.77) at +1.00 eV. Within 1.5 eV of the Fermi level it is lowest (0.26) at +0.40 eV.", "The remaining notes are on the crystal's structure and ground state.", "Learned potentials relaxed some other structures of this formula and put them higher, and DFT didn't calculate them, so one may still be lower."]}, "run_times": {"this_property": ["Our DFT code, r²SCAN single point with density of states (4 atoms, 9×9×9 k-mesh, 16×16×16 k-mesh for the density of states): 7 s on 4 vCPUs (AMD EPYC)."]}}